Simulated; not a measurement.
{"formula": "Ba2Y2O5", "space_group": "P4/mmm", "property": "band gap under pressure", "method": {"name": "r²SCAN, from cells of slightly less and more volume with the shape and atoms relaxed, at 0 K", "program": "dft", "known_error": "In our tests of r²SCAN on nine mostly stiff crystals without moments, the gap's dE/d ln V was on average 1.0 eV from the measured one and its dE/dP 7 meV per GPa, though a soft crystal's error per GPa can be many times that."}, "notes": ["The remaining notes are on the crystal's structure and ground state.", "The gap in r²SCAN is typically 20 to 30% too narrow, by our tests."], "caution": "Some of these results are doubtful; see the notes after them.", "values": {"gap_slope_with_pressure_meV_per_GPa": 23.0, "gap_slope_with_log_volume_eV": -2.17, "least_direct_gap_slope_with_log_volume_eV": -2.17, "hydrostatic_bulk_modulus_GPa": 94.4}, "structure": {"cell": {"a": 4.388, "c": 8.414}, "sites": [["Ba", "1a", 0, 0, 0], ["Ba", "1b", 0, 0, 0.5], ["Y", "2h", 0.5, 0.5, 0.2504], ["O", "1c", 0.5, 0.5, 0], ["O", "4i", 0, 0.5, 0.2917]], "relaxed_in": "r²SCAN", "starting_structure": "a calculated one from the Open Quantum Materials Database"}, "ground_state": {"method": "r²SCAN", "program": "dft", "energy_above_hull_meV_per_atom": 103, "band_gap_eV": 2.54, "magnetic_order": "none"}, "notes_on_the_results": {"notes": ["With 2% less and more volume (steps of 0.02 in ln V), and the shape and atoms relaxed, the pressure changes by +1.96 and −1.82 GPa, which is a bulk modulus of 94.4 GPa. Each 1% of volume changes a by 0.22% and c by 0.56%.", "The r²SCAN gap changes by +44 meV when squeezed and by −43 meV when stretched, so dE/d ln V is −2.17 eV and dE/dP is 23.0 meV per GPa.", "The gap stays direct, so the least direct gap has nearly the same slope.", "Its elastic constants didn't settle whether the structure is mechanically stable, and these results are for it with its symmetry kept.", "The remaining notes are on the crystal's structure and ground state.", "Another structure of this formula, one built by analogy in space group Pbam, lies 52 meV per atom below the crystal."]}, "run_times": {"this_property": ["r²SCAN relaxation in a fixed cell, 5 runs (9 atoms, 216 k-points): from 14 s (1 step) to 19 s (4 steps) on 4 vCPUs (AMD EPYC), summing to 80 s.", "r²SCAN single point with band energies, 3 runs (9 atoms, bands at 24 k-points): from 7 s (75 k-points) to 8 s (64 k-points) on 4 vCPUs (AMD EPYC), summing to 23 s.", "Together these used 6.9 vCPU-minutes."]}}